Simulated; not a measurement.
{"material": "amorphous Ta₃₅Te₆₅ oxide", "nominal_atomic_percent": {"O": 68.5, "Ta": 11.02, "Te": 20.47}, "how_its_cells_were_made": "The learned potential PET-MAD-S 1.6 cooled 6 melts of about 100 atoms (starting temperature 4100 to 4300 K) at 90 to 95 K/ps, with its pressure corrected to DFT's, to 45% of their starting temperature, and then to 300 K in a few ps. VASP, in r²SCAN+rVV10 without spin, then relaxed each glass's atoms and volume at 0 K. Springs kept the hot anions from pairing. So fast a quench leaves more disorder than a real glass has, and the composition may really crystallise or unmix.", "cell": "Number 6 of 6. One cell's values scatter about the glass's.", "atoms_in_the_cell": {"O": 67, "Ta": 10, "Te": 21}, "structure": {"method": "A learned potential's quench, last relaxed in r²SCAN+rVV10 by our DFT code.", "cubic_cell_side_angstrom": 11.367, "positions_angstrom": {"O": [[3.49, 2.2, 0.19], [5.87, 9.45, 3.34], [8.49, 10.66, 11.08], [2.61, 6.14, 8.1], [5.82, 2.87, 9.34], [2.88, 1.67, 2.95], [1.94, 6.52, 3.93], [5.71, 0.13, 10.76], [10.93, 8.81, 2.0], [8.1, 1.27, 1.59], [3.39, 8.0, 5.73], [6.61, 5.01, 2.83], [3.61, 4.23, 3.67], [0.4, 4.48, 8.05], [1.73, 0.32, 11.12], [3.31, 0.92, 9.26], [9.64, 7.57, 4.06], [9.28, 3.72, 7.49], [10.43, 6.55, 7.32], [4.12, 3.78, 7.12], [2.97, 10.55, 4.24], [5.32, 6.19, 6.99], [3.44, 9.66, 10.15], [10.47, 10.08, 8.31], [2.79, 10.66, 7.01], [8.32, 7.85, 6.48], [3.41, 7.05, 10.42], [10.79, 3.61, 5.22], [0.78, 8.63, 6.81], [10.42, 2.32, 2.78], [4.51, 6.81, 3.22], [9.96, 9.59, 5.67], [8.06, 5.67, 8.43], [9.1, 5.3, 5.21], [10.72, 0.86, 9.69], [1.75, 2.2, 7.26], [5.14, 2.93, 1.93], [3.74, 10.72, 1.48], [3.32, 5.2, 1.16], [0.39, 7.58, 9.6], [11.18, 5.47, 0.21], [2.67, 3.76, 9.49], [8.96, 8.31, 8.92], [8.07, 2.88, 3.74], [10.58, 0.0, 3.58], [5.05, 0.63, 5.47], [7.2, 4.28, 0.05], [1.85, 4.67, 5.69], [1.41, 3.29, 1.02], [5.69, 6.61, 0.75], [8.62, 10.15, 2.88], [8.17, 1.76, 10.29], [0.47, 4.58, 3.06], [9.16, 5.11, 1.87], [7.73, 7.56, 2.22], [5.1, 5.45, 9.33], [9.6, 1.55, 5.21], [5.5, 0.03, 7.87], [6.88, 4.3, 5.47], [8.13, 6.75, 10.98], [1.34, 7.48, 0.54], [0.85, 9.17, 4.31], [11.24, 9.88, 11.03], [7.39, 1.99, 6.49], [6.54, 9.01, 10.27], [7.23, 0.49, 4.22], [10.13, 2.95, 0.13]], "Ta": [[2.16, 3.93, 7.61], [3.68, 11.18, 10.94], [10.46, 9.36, 3.77], [10.21, 8.53, 7.23], [2.19, 9.35, 5.7], [3.33, 3.35, 1.97], [10.79, 4.17, 1.4], [8.75, 0.88, 3.26], [7.48, 5.8, 1.21], [8.71, 3.4, 5.73]], "Te": [[1.63, 6.29, 10.3], [7.13, 10.69, 9.75], [10.9, 8.07, 0.22], [3.96, 6.98, 1.33], [9.62, 1.01, 0.03], [6.48, 2.55, 11.04], [0.52, 10.74, 9.45], [7.07, 9.33, 1.98], [8.08, 6.88, 4.91], [0.4, 5.48, 4.73], [10.02, 5.16, 8.57], [3.6, 5.98, 4.68], [7.43, 7.29, 9.29], [5.8, 4.4, 7.82], [4.25, 7.01, 8.48], [3.81, 0.89, 7.39], [4.13, 0.16, 3.17], [6.75, 0.22, 6.15], [1.82, 2.39, 10.61], [11.34, 1.89, 4.39], [6.2, 3.47, 3.81]]}}, "density": {"method": "The volume that VASP's r²SCAN+rVV10 gave after the learned potential's quench.", "known_error": "It was 4% from the measured density (root mean square) in 45 oxide glasses and dense films.", "g_per_cm3": 6.29}, "thermal_conductivity": {"method": "Calculated by the harmonic theory of Allen and Feldman, in r²SCAN+rVV10 without spin, by our plane-wave PAW DFT code. That relaxed the cell's atoms again at its volume, to 0.003 eV/Å, and found its force constants by perturbation theory, at 500 eV and Γ. They were interpolated to 4×4×4 wavevectors, with the long-ranged forces of the Born charges. A mode's diffusivity sums its couplings to the others by the heat flux, and we gave that sum's delta function a Gaussian's standard deviation of 1 meV, which is four spacings of the lower half of the modes. The modes have Bose–Einstein statistics, and the structure is frozen at every temperature. Anharmonicity, the long free paths of sound waves, any electrons' heat and a film's interfaces are left out.", "known_error": "It usually reads low, and it failed its check on films. For about 55 bulk oxide glasses at room temperature, it gave a median 0.8 of the measured value, and 0.65 to 1.1 for eight in ten. About a quarter of those were measured as diffusivities, which we multiplied by our own heat capacities. For 19 oxide and nitride films the median was 0.8 too, but that range was 0.5 to 1.6, and it predicted the changes between one laboratory's films no better than assuming none. In–Zn and In–Ga–Zn oxides read 0.45 to 0.75, and no oxide of Hf or Zr could be checked. Other temperatures are nearly unchecked, and the cold values can be much lower still, as Si₃N₄'s was at 100 K.", "cautions": ["Some of these results are doubtful; see the notes after them."], "at_300_k_w_per_m_k": 0.585, "along_x_y_and_z_at_300_k_w_per_m_k": [0.572, 0.59, 0.594], "by_temperature_w_per_m_k": {"100 K": 0.323, "150 K": 0.423, "200 K": 0.494, "250 K": 0.547, "300 K": 0.585, "400 K": 0.635, "500 K": 0.663, "600 K": 0.68}, "notes_on_the_results": {"cautions": ["In this cell, some interpolated modes away from Γ are imaginary, and are left out."]}}, "dielectric_response": {"method": "Perturbation theory in r²SCAN+rVV10 by our DFT code, on a shifted 2×2×2 mesh, with the ions' part from the harmonic modes at Γ. One soft mode can dominate that part in a cell.", "known_error": "These weren't themselves checked against measurements. In 356 oxide cells both constants were a median 2% above those of a method in VASP, whose static constant erred by about 25% against measured oxides. That one was 1.6 to 1.8 times too high for five of nine films with much La or Zr, and only 0.4 to 0.6 of the four highest measured constants, those of Nb₂O₅, SrTa₂O₆, LaLuO₃ and a bismuth borate.", "electronic_dielectric_constant": 4.55, "static_dielectric_constant": 21.9, "mean_born_charges_e": {"O": -2.36, "Ta": 6.37, "Te": 4.5}}, "run_times": ["r²SCAN+rVV10 relaxation, perturbation theory with a field and Allen–Feldman sums in our DFT code (98 atoms): 729 s on 16 vCPUs (AMD EPYC)."]}